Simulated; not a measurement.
{"formula": "AgSeF5", "space_group": "Pnma", "property": "band gap", "method": {"name": "HSE06, without phonons or spin–orbit coupling, but for the values that name the coupling", "program": "dft"}, "notes": ["The change that spin–orbit coupling makes to the gap is from HSE06 made self-consistent with it.", "Coordinates of k are in the reciprocal axes of the conventional cell."], "values": {"band_gap_eV": 5.25, "gap_type": "direct", "valence_top_at": "Γ", "conduction_bottom_at": "Γ", "least_direct_gap_eV": 5.25, "band_gap_with_spin_orbit_eV": 5.09, "gap_type_with_spin_orbit": "indirect, but nearly direct", "valence_top_with_spin_orbit_at": "near k = (0, 0.25, 0)", "least_direct_gap_with_spin_orbit_eV": 5.11}, "structure": {"cell": {"a": 15.586, "b": 5.551, "c": 4.358}, "sites": [["Ag", "4c", 0.0617, 0.25, 0.2156], ["Se", "4c", 0.3469, 0.25, 0.0699], ["F", "4c", 0.4324, 0.25, 0.8093], ["F", "8d", 0.082, 0.5083, 0.7524], ["F", "8d", 0.195, 0.5174, 0.3152]], "relaxed_in": "r²SCAN+rVV10", "starting_structure": "a guess, made by putting other elements into another crystal's structure, and relaxing or resizing it with learned potentials"}, "ground_state": {"method": "r²SCAN+rVV10", "program": "dft", "energy_above_hull_meV_per_atom": 0, "band_gap_eV": 3.69, "magnetic_order": "none"}, "notes_on_the_results": {"notes": ["The valence bands are as high at a point near k = (0, 0.33, 0), to within 0.01 eV.", "The remaining notes are on the crystal's structure and ground state.", "An estimate puts this formula's other structure higher. It rests on a stored DFT result in the DFT code's r²SCAN, shifted by a fit to the scale of the DFT code's r²SCAN+rVV10. Only the shift depends on a structure that a learned potential relaxed."], "on_the_method": {"known_error": "In our tests on ten ionic halides to which it gave 4 to 6 eV, HSE06 was 1.1 to 2.6 eV narrower than the measured band gap."}}, "run_times": {"this_property": ["HSE06 single point with band energies, 2 runs (28 atoms, bands at 7 k-points): 37 s (12 k-points) and 68 s (18 k-points) on 16 vCPUs (Intel Xeon).", "r²SCAN+SOC single point with band energies (28 atoms, 16 k-points, with a search for the band edges over many further k-points): 21 s on 16 vCPUs (Intel Xeon).", "HSE06+SOC single point with band energies (28 atoms, 12 k-points, bands at 1 k-point): 2.7 min on 32 vCPUs (Intel Xeon).", "r²SCAN single point (28 atoms, 24 k-points): 23 s on 4 vCPUs (Intel Xeon).", "r²SCAN single point (28 atoms, 112 k-points): 15 s on 16 vCPUs (Intel Xeon).", "r²SCAN single point with band energies (28 atoms, 24 k-points, bands at 57 k-points): 23 s on 16 vCPUs (Intel Xeon).", "r²SCAN single point with band energies (28 atoms, 24 k-points, bands at 4 k-points): 28 s on 4 vCPUs (Intel Xeon).", "Together these used 2.2 vCPU-hours."]}}